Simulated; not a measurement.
{"title": "A matched pair for the selective deposition of Ru: Ru(chd)(CO)₃, with hexyne as the inhibitor, on Ru(0001) and on SiO₂", "precursor": "Ru(chd)(CO)₃ [tricarbonyl(1,3-cyclohexadiene)ruthenium]", "inhibitor": "hexyne [3-hexyne]", "co-reactant": "H₂ [hydrogen]", "series": ["Selective deposition: each precursor, after hexyne [3-hexyne], on two surfaces. The first is bare Ru(0001), and the second is amorphous SiO₂ with 4.1 OH per nm²", "Selective deposition: Ru(chd)(CO)₃ [tricarbonyl(1,3-cyclohexadiene)ruthenium], after each inhibitor, on two surfaces. The first is bare Ru(0001), and the second is amorphous SiO₂ with 4.1 OH per nm²"], "method": "Plane-wave PAW DFT, on periodic slabs. Learned potentials quenched any glass and proposed the poses and paths, and r²SCAN+rVV10 refined the lowest, so it gives the structures, bond lengths and charges. The other functionals' energies are single points on those structures, with hybrids only where the slab has a gap. A lower pose or path may exist, and only a few sorts of first reaction were searched. On a layer those were up to three sorts at what is left of the surface, and one attack on the inhibitor.", "known_errors": "Such calculations failed our test of whether they predict a measured selectivity. A kinetic rule, which we fixed beforehand, turned their energies into a call of growth on one surface, on the other, or with no selectivity. It was right for 22 of 50 published cases (44%), where always saying “no selectivity” is right for 25. Of the 25 selective cases it got 6 and had 3 backwards, and it called 9 of the other 25 selective. Where all the functionals agreed it was right for 19 of 38. On 24 further cases it got 11, as does that same guess. This tests the slabs, the energies and that rule together, and says nothing of any one energy's accuracy. The simpler comparisons of rates that are given here weren't tested themselves, and neither they nor the methods' agreement should be read as a forecast of whether or where a film grows. Each surface is one small, ideal patch, which is taken to stay as it is. A rate is that of the most reactive site that was found, however scarce, so a face with few such sites can seem as reactive as one with many. Steps, grain boundaries, dirt, later reactions, the precursor's decomposition in the gas and the growth of nuclei are left out, so a ratio of first steps' rates isn't a film's selectivity. This method's transition states missed our check against measurements: r²SCAN+rVV10 put 18 of 19, mostly of small molecules on silicon and metals, lower against the gas than experiments do, and was off by 0.38 eV on average (76% of their mean size, or 3.7 decades in a rate at 250 °C), and rev-vdW-DF2 by 0.30 eV (59%). A second check judged r²SCAN+rVV10's mean errors by pass marks that we fixed beforehand. Its measurements are mostly of small molecules, and its desorptions mostly of weakly bound ones, near 200 K. The 55 free-energy barriers to desorption from metals were 22% off, mostly too high, which passes, but is no better than guessing one value for all (rev-vdW-DF2 was 30% off, mostly too low, and misses). Without Au and Ag r²SCAN+rVV10's error is 32%, which would miss. The 31 on bare oxides and graphite were 18% off, which passes (rev-vdW-DF2 was 29% off, and misses). The 20 prefactors of desorption were 1.5 decades off, mostly too high, which only just passes, but is no better than guessing one value for all. The 16 free-energy barriers to a first reaction on metals were 26% off, mostly too low, which misses (rev-vdW-DF2 was 26% off, mostly too low, and misses). The 14 free-energy barriers to a layer's decomposition on metals were 51% off, mostly too high, which misses, and is no better than guessing one value for all (rev-vdW-DF2 was 50% off, and misses). The worst was four times too high, in a perfect layer that left its fragments no free site, and 3 more layers gave no value. The 10 chances that a precursor reacts at a collision were 4.2 decades off, too high in 8, which misses, and is no better than guessing one value for all (rev-vdW-DF2 was 4.0 decades off, too high in 8, and misses). About half of those references are our estimates from the dose that saturates a face, whereas the calculation is for its best site. The 12 chances that H₂ or CH₄ reacts at a collision with a metal were 1.6 decades off, too high in 12, which passes (rev-vdW-DF2 was 1.0 decades off, too high in 10, and passes). The 43 full layers' densities were 27% off, which misses. On metals the outcome was right for 42 of 43 molecules that react on heating, and 18 of 27 that leave whole, which misses. Another 5 of its slowest cases hadn't ended. No rate was checked for a precursor of Mo, Ru or Hf, on a native oxide, or for any precursor on a layer. The SiO₂ slab isn't in its lowest form. The values here count from the slab as it was prepared, unless they say otherwise.", "definitions": "Energies are electronic ones, in eV, with no zero-point term. A binding energy, a top and a reaction energy count from the surface and the molecule apart, and are negative where they lie lower. A reaction's top is its highest saddle, or what stands in for one, and its products may lie higher still. Its barrier is that top above the whole molecule's bound state, as it's given. No barrier was searched between that state and the gas or a path's start, so the desorption barrier is taken as the binding's size. A reaction's values are those of the site where its path was followed, and its product may lie lower at another. A table of the fastest reaction's rates takes each method's own fastest at each temperature. But on a layer each reaction's way in from the gas was followed too, and gives the top where it's the harder step. A layer's loss counts from the intact layer, with any co-reactant apart. It's that of one of the better-held molecules, so a weaker one may go sooner, and the last ones later. A method that has no value for it is given r²SCAN+rVV10's in the fates. Those and the uptakes are a freshly dosed layer's, before any co-reactant. A star marks what is bound to the surface, and ·H a molecule or ligand that has taken up a hydrogen.", "rates": {"about": "Rates are by transition-state theory, from each named method's energies on r²SCAN+rVV10's structures, with a value for each temperature. The spread is the range of the methods' logarithms. rev-vdW-DF2 and optB88-vdW are close kin, so their agreement shows little. Gases are ideal, with their translation, rigid rotation, symmetry number and spin. Calculated vibrations are r²SCAN+rVV10's harmonic ones, of the whole molecule and of the surface's light atoms that it engages. A small imaginary one counts as real, and any under 50 cm⁻¹ is raised to that. Estimated vibrations come from a rule of ours, which turns a gas's rigid motions into soft vibrations and is fitted to calculated ones, so their prefactors are only typical ones. On 919 calculated states, most of them outside that fit, it misses the free energy's thermal part by 12% on average (about 13-fold in a rate at 280 °C), and by far more with bulky ligands, so it's shifted to match a like calculated state where there is one. For a bulky precursor that is bonded or reacting on an insulator's layer, that shift instead comes from fits of ours to how tightly its structure is held, made on about 4,000 calculated states. With each face left out in turn, they miss those states' thermal part by 5% on average (about threefold in a rate at 250 °C). They're less sure in the most crowded states, and at a top that is no saddle. On a conductor's layer the same fits are used, and are less sure, since they were made on insulators. They're corrected there by half of their mean miss on the clean face, for that precursor or else for others. Every site is taken to cover 0.2 nm², to match the calculated one, to ignore its neighbours and to trap each molecule that strikes it while it's empty. Desorption follows from that by detailed balance. “At once” marks a constant over kT/h, about 10¹³ s⁻¹, where this theory fails and no spread is given. A reaction's rate is how fast an unreacted site is converted for good, if that were its only reaction. A product can fall back until its by-product leaves, or until a further step uses it up, which is assumed to take a second. Only the time that a site spends unreacted is counted, so a rate can exceed that step's. A layer's group that leaves as a molecule counts as lost only once it's in the gas. An H atom that splits off an arriving molecule on a metal is assumed not to return. The rate includes the wait for a molecule, so it can't exceed the collisions, and methods that all reach that limit may still differ on the barrier. Tunnelling, other conformers and a weakly bound molecule's free gliding are left out, so the spread isn't the whole error. These are single steps on an ideal face, and not rates of growth.", "celsius": [150, 250, 350], "pressures_Pa": {"precursor": 10, "inhibitor": 100, "co-reactant": 100}}, "surfaces": {"Ru(0001)": {"is": "bare Ru(0001)", "work_function_eV": {"r²SCAN+rVV10": 5.15}}, "SiO₂": {"is": "amorphous SiO₂ with 4.1 OH per nm²", "note": "This is one patch of 1.5 nm² of one glass, whose sites differ from each other and from other patches'. It has strained small rings, and hollows about 5 Å deep.", "slab's_band_edges_from_the_vacuum_eV": {"r²SCAN+rVV10": {"highest_filled": -8.15, "lowest_empty": -1.93}, "HSE06-D3(BJ)": {"highest_filled": -9.09, "lowest_empty": -1.75}}}}, "precursor_on_the_clean_surfaces": {"Ru(0001)": {"whole_molecule": {"shortest_distances_Å": {"its C to the face's Ru": 2.13, "its O to the face's Ru": 2.13, "its Ru to the face's Ru": 2.76}, "its_most_stretched_bond": "C–O, by 9%", "bader_charge_of_the_bound_molecule_e": -1.49, "binding_energy_eV": {"r²SCAN+rVV10": -4.23, "rev-vdW-DF2": -3.58, "optB88-vdW": -3.28, "spread": "0.95 eV (22%)"}, "vibrations": "calculated", "desorption": {"log10_prefactor_per_second_at_250_C": 20.9, "log10_rate_constant_per_second": {"r²SCAN+rVV10": [-29.4, -19.8, -13.3], "rev-vdW-DF2": [-21.7, -13.5, -8.0], "optB88-vdW": [-18.2, -10.7, -5.6], "spread": [11.2, 9.1, 7.7]}}}, "fastest_reaction_by_r²SCAN+rVV10_at_250_C": {"equation": "Ru(chd)(CO)₃ → Ru(chd)(CO)₂* + CO*", "doubts": ["Some of these results are doubtful; see the notes after them."], "sort": "scission of its Ru–CO bond", "lengths_at_its_top_Å": {"Ru–C, parting": 2.95}, "bader_charge_of_the_gas's_atoms_at_its_end_e": -1.12, "reaction_energy_eV": {"r²SCAN+rVV10": -4.79, "rev-vdW-DF2": -4.15, "optB88-vdW": -3.99, "spread": "0.80 eV (17%)"}, "vibrations": "calculated", "log10_prefactor_per_second_at_250_C": 13.0, "notes_on_the_results": {"doubts": ["Its reaction energy is that of a lower form of the product, to which no way was calculated."]}}, "other_reactions": [{"equation": "Ru(chd)(CO)₃ → C₉H₇O₃Ru* + H*, by C–H scission", "doubts": ["Some of these results are doubtful; see the notes after them."], "r²SCAN+rVV10": {"reaction_energy_eV": -3.67}, "notes_on_the_results": {"doubts": ["Another proposed path, which might be lower, came to nothing in DFT."]}}]}, "SiO₂": {"cell": "1.45 nm², 101 atoms before the gas, 1×1 k-points and 540 eV", "whole_molecule": {"shortest_distances_Å": {"its O to the face's H": 1.79}, "bader_charge_of_the_bound_molecule_e": 0.03, "binding_energy_eV": {"r²SCAN+rVV10": -0.96, "rev-vdW-DF2": -0.81, "optB88-vdW": -1.17, "HSE06-D3(BJ)": -1.04, "ωB97M-V": -0.96, "spread": "0.36 eV (37%)"}, "vibrations": "calculated", "desorption": {"log10_prefactor_per_second_at_250_C": 19.0, "log10_rate_constant_per_second": {"r²SCAN+rVV10": [8.9, 10.8, 12.1], "rev-vdW-DF2": [10.7, 12.3, "at once"], "optB88-vdW": [6.4, 8.8, 10.4], "HSE06-D3(BJ)": [7.9, 10.1, 11.5], "ωB97M-V": [8.9, 10.8, 12.1], "spread": [4.3, 3.5, null]}}}, "fastest_reaction_by_r²SCAN+rVV10_at_250_C": {"equation": "Ru(chd)(CO)₃ → Ru(chd)(CO)₂* + CO", "doubts": ["Some of these results are doubtful; see the notes after them."], "sort": "loss of its CO to the gas", "lengths_at_its_top_Å": {"Ru–C, parting": 3.04, "Ru–O, forming": 2.7}, "reaction_energy_with_the_by_product_in_the_gas_eV": {"r²SCAN+rVV10": 0.91, "rev-vdW-DF2": 0.96, "optB88-vdW": 0.65, "HSE06-D3(BJ)": 0.76, "ωB97M-V": 0.55, "spread": "0.41 eV (45%)"}, "the_same_with_the_product_settled_to_a_lower_form_which_the_rates_do_not_use_eV": {"r²SCAN+rVV10": 0.72, "rev-vdW-DF2": 0.78, "optB88-vdW": 0.41, "HSE06-D3(BJ)": 0.58, "ωB97M-V": 0.39, "spread": "0.39 eV (54%)"}, "desorption_barrier_of_the_by_product_eV": {"r²SCAN+rVV10": 0.13, "rev-vdW-DF2": 0.11, "optB88-vdW": 0.16, "HSE06-D3(BJ)": 0.14, "ωB97M-V": 0.12, "spread": "0.05 eV (38%)"}, "vibrations": "calculated and estimated", "log10_prefactor_per_second_at_250_C": 14.9, "notes_on_the_results": {"doubts": ["Another proposed path, which might be lower, came to nothing in DFT."]}}, "other_reactions": [{"equation": "O–H* + Ru(chd)(CO)₃ → O–Ru(CO)₃(chd·H)*", "doubts": ["Its top is the highest structure on the lowest way through all that DFT's search calculated, and may be no true saddle."], "r²SCAN+rVV10": {"reaction_energy_eV": -0.69}, "notes_on_the_results": {"doubts": ["At 250 °C its product mostly falls back."]}}]}}, "inhibitor_on_the_clean_surfaces": {"Ru(0001)": {"whole_molecule": {"shortest_distances_Å": {"its C to the face's Ru": 2.1}, "its_most_stretched_bond": "C–C, by 18%", "bader_charge_of_the_bound_molecule_e": -0.62, "binding_energy_eV": {"r²SCAN+rVV10": -3.57, "rev-vdW-DF2": -3.21, "optB88-vdW": -3.04, "spread": "0.53 eV (15%)"}, "vibrations": "calculated", "desorption": {"log10_prefactor_per_second_at_250_C": 18.8, "log10_rate_constant_per_second": {"r²SCAN+rVV10": [-23.7, -15.5, -10.0], "rev-vdW-DF2": [-19.3, -12.0, -7.1], "optB88-vdW": [-17.3, -10.4, -5.7], "spread": [6.4, 5.1, 4.3]}}}, "fastest_reaction_by_r²SCAN+rVV10_at_250_C": {"equation": "hexyne → C₆H₉* + H*, by C–H scission", "doubts": ["Some of these results are doubtful; see the notes after them."], "sort": "scission of one of its C–H bonds", "lengths_at_its_top_Å": {"C–H, parting": 1.59}, "bader_charge_of_the_gas's_atoms_at_its_end_e": -0.98, "reaction_energy_eV": {"r²SCAN+rVV10": -3.83, "rev-vdW-DF2": -3.44, "optB88-vdW": -3.21, "spread": "0.62 eV (16%)"}, "vibrations": "calculated", "log10_prefactor_per_second_at_250_C": 13.2, "notes_on_the_results": {"doubts": ["By r²SCAN+rVV10 at 250 °C its H could return within a second, so its rate holds only if that H is carried off.", "Its reaction energy is that of a lower form of the product, to which no way was calculated."]}}}}, "inhibitor_layers": {"Ru(0001)": {"form": "a layer of C₆H₉ from hexyne, held by C–Ru bonds (hexyne → C₆H₉* + ½ H₂)", "molecules_in_the_cell": 5, "molecules_per_nm2": 3.2, "height_Å": 4.8, "bonds_to_the_face": {"C–Ru": {"for_each_molecule": 6.4, "mean_Å": 2.18}}, "share_of_the_face_hidden_from_above": 0.94, "widest_opening_from_above_Å": 0.9, "widest_opening_with_one_missing_Å": 1.8, "energy_of_adding_the_first_eV": {"r²SCAN+rVV10": -3.16, "rev-vdW-DF2": -2.88, "optB88-vdW": -2.71, "spread": "0.45 eV (14%)"}, "loss_by_H₂": {"equation": "C₆H₉* + H₂ → hexyne + H*", "doubts": ["Some of these results are doubtful; see the notes after them."], "note": "Its top isn't given, as no sound one was located.", "reaction_energy_with_the_by_product_in_the_gas_eV": {"r²SCAN+rVV10": 1.73, "rev-vdW-DF2": 1.53, "optB88-vdW": 1.47, "spread": "0.26 eV (15%)"}, "vibrations": "calculated", "log10_rate_per_molecule_per_second": {"r²SCAN+rVV10": [-13.5, -7.6, -4.6], "rev-vdW-DF2": [-9.5, -5.5, -3.0], "optB88-vdW": [-8.5, -4.9, -2.5], "spread": [5.0, 2.7, 2.1]}, "notes_on_the_results": {"doubts": ["One of its bonds parts where no saddle was located, so its saddle is that of another stage.", "The layer is crowded, in that its weakest molecule gains 1.7 eV less than a lone one in r²SCAN+rVV10. Any one molecule's loss can relieve that, so a fast loss may only thin the layer."]}}}, "SiO₂": {"form": "a layer of C₆H₁₁ from hexyne, held by C–O bonds, in place of some of the face's H (hexyne + H* → C₆H₁₁*)", "doubts": ["Some of these results are doubtful; see the notes after them."], "molecules_in_the_cell": 5, "molecules_per_nm2": 3.4, "height_Å": 4.4, "bonds_to_the_face": {"C–O": {"for_each_molecule": 1.0, "mean_Å": 1.39}}, "share_of_the_face_hidden_from_above": 0.94, "widest_opening_from_above_Å": 1.2, "widest_opening_with_one_missing_Å": 4.1, "face's_protons_left_in_the_cell": {"O–H": 1}, "energy_of_adding_the_first_eV": {"r²SCAN+rVV10": -1.68, "rev-vdW-DF2": -1.61, "optB88-vdW": -1.79, "HSE06-D3(BJ)": -1.78, "ωB97M-V": -1.64, "spread": "0.18 eV (11%)"}, "notes_on_the_results": {"doubts": ["By r²SCAN+rVV10 this form wouldn't be taken up in 100 s at 100 Pa and then stay for a second, between 100 and 300 °C, so the layer may not form.", "The layer with a hole lies 0.3 eV above the best packing of as many molecules, and one of its face's atoms is 1.6 Å from its place on the clean face. So the hole may be more reactive than a site that was never filled."]}}}, "precursor_on_a_full_layer": {"Ru(0001)": {"cell": "1.57 nm², with 175 atoms in the slab and its layer, 2×2 k-points and a cutoff of 540 eV", "not_searched": ["No attack on the inhibitor was searched, since none of the usual sorts suits it and this precursor."], "whole_molecule": {"shortest_distances_Å": {"its H to an inhibitor's H": 2.28}, "height_of_its_Ru_above_the_undisturbed_layer's_highest_heavy_atom_Å": 2.6, "bader_charge_of_the_bound_molecule_e": -0.02, "binding_energy_eV": {"r²SCAN+rVV10": -0.53, "rev-vdW-DF2": -0.41, "optB88-vdW": -0.6, "spread": "0.19 eV (36%)"}, "vibrations": "estimated", "desorption": {"log10_rate_constant_per_second": {"r²SCAN+rVV10": ["at once", "at once", "at once"], "rev-vdW-DF2": ["at once", "at once", "at once"], "optB88-vdW": [12.2, "at once", "at once"]}}}, "other_reactions": [{"equation": "Ru(chd)(CO)₃ → C₉H₇O₃Ru* + H*, by C–H scission", "doubts": ["Some of these results are doubtful; see the notes after them."], "r²SCAN+rVV10": {"reaction_energy_eV": 0.43}, "notes_on_the_results": {"doubts": ["Its saddle wasn't followed down to the reactants and the products.", "Its product has a RuC₉H₇O₃ with no bond to the face or the layer. Whether that would stay wasn't calculated.", "The search moved inhibitors by up to 2.4 Å across the face, and the energies include that. No barrier to those moves was calculated, so the layer may block more than this shows."]}}]}, "SiO₂": "It wasn't calculated, since this layer isn't shown to stay at any of these temperatures, by any of the methods."}, "precursor_on_a_layer_with_one_molecule_missing": {"Ru(0001)": {"cell": "1.57 nm², with 160 atoms in the slab and its layer, 2×2 k-points and a cutoff of 540 eV", "not_searched": ["No attack on the inhibitor was searched, since none of the usual sorts suits it and this precursor."], "whole_molecule": {"shortest_distances_Å": {"its H to an inhibitor's H": 2.01}, "height_of_its_Ru_above_the_undisturbed_layer's_highest_heavy_atom_Å": 2.7, "bader_charge_of_the_bound_molecule_e": -0.01, "binding_energy_eV": {"r²SCAN+rVV10": -0.6, "rev-vdW-DF2": -0.49, "optB88-vdW": -0.71, "spread": "0.22 eV (37%)"}, "vibrations": "estimated", "desorption": {"log10_rate_constant_per_second": {"r²SCAN+rVV10": [12.3, "at once", "at once"], "rev-vdW-DF2": ["at once", "at once", "at once"], "optB88-vdW": [10.9, 12.3, "at once"]}}}, "other_reactions": [{"equation": "Ru(chd)(CO)₃ → C₉H₇O₃Ru* + H*, by C–H scission", "doubts": ["Some of these results are doubtful; see the notes after them."], "notes_on_the_results": {"doubts": ["Its product has a RuC₉H₇O₃ with no bond to the face or the layer. Whether that would stay wasn't calculated."]}}]}, "SiO₂": "It wasn't calculated, since this layer isn't shown to stay at any of these temperatures, by any of the methods."}, "comparison": {"about": "These are calculated steps on ideal slabs, and no forecast of whether or where a film grows, even where the methods agree. A rule that we built on such steps called 22 of 50 published cases of selective deposition rightly (44%), where always saying “no selectivity” gets 25. What follows comes from the same states as the rates above. The precursor's uptake is how often an empty site gains it for at least a second. Where the bound molecule stays that long, every collision is assumed to count, less any that a calculated saddle before that state turns back. Otherwise it's the collisions times the chance of its likeliest reaction that leaves its central atom there. It has a range where a product can fall back or carry that atom off, or where the whole molecule, if it ignored its neighbours, would fill most sites but leaves within a second, as the further step that uses that state up takes a second or no time. Where r²SCAN+rVV10 has a by-product leave within that second, its calculated exit is the further step, and gives no range. By our own criterion the inhibitor stays where a lone molecule takes the layer's form within 100 s at 100 Pa, and then can't return to the gas within a second. A form that loses an H to a metal, or an acidic one to a bare metallic nitride's N or a metal's adsorbed O (whose hop to the metal is assumed), stays instead unless it's over 0.2 eV uphill in free energy, with that H adsorbed or gone as H₂ at 0.1 Pa, and always where we lack the H's energy. The layer is then taken to be complete, unless heat removes one of its molecules, or takes one over the top of a scission on a metal (other than a β hydrogen's), within a second, which may only thin it, and the precursor then has no rate. Nor has it where a form that wouldn't last crosses such a top, or loses one of two fragments other than H, sooner than it returns to the gas. Otherwise, where no form stays the surface is taken to be clean, though a few molecules may still break there, and where only another form does, whose layer wasn't calculated, the precursor has no rate. A layer is full by our own cut-off on what a further molecule gains, and a missing molecule's site is as it was before the inhibitor came. Further bonds, cross-links and reactions of a molecule's leftover ligands are left out, and only a few sorts of loss were searched. A form that has given off a by-product is assumed not to return, though on a hydroxylated oxide it might, by taking a neighbouring OH's proton.", "the_inhibitor's_fate": {"Ru(0001)": {"note": "These leave out its decomposition, which has no calculated rate.", "r²SCAN+rVV10": ["stays unless it decomposes", "stays unless it decomposes", "stays unless it decomposes"], "rev-vdW-DF2": ["stays unless it decomposes", "stays unless it decomposes", "stays unless it decomposes"], "optB88-vdW": ["stays unless it decomposes", "stays unless it decomposes", "stays unless it decomposes"]}, "SiO₂": {"r²SCAN+rVV10": ["reacts too slowly to stay", "reacts too slowly to stay", "reacts too slowly to stay"], "rev-vdW-DF2": ["reacts too slowly to stay", "reacts too slowly to stay", "reacts too slowly to stay"], "optB88-vdW": ["reacts too slowly to stay", "reacts too slowly to stay", "reacts too slowly to stay"], "HSE06-D3(BJ)": ["reacts too slowly to stay", "reacts too slowly to stay", "reacts too slowly to stay"], "ωB97M-V": ["reacts too slowly to stay", "reacts too slowly to stay", "reacts too slowly to stay"]}}, "log10_of_the_precursor's_uptake_on_Ru(0001)_over_that_on_SiO₂": {"without the inhibitor": {"r²SCAN+rVV10": ["4.6 to 12.4", "4.8 to 13.5", "4.9 to 12.0"], "rev-vdW-DF2": ["5.1 to 14.5", "5.2 to 14.6", "5.3 to 12.9"], "optB88-vdW": ["1.5 to 10.0", "2.3 to 10.7", "2.8 to 9.7"], "spread": [4.5, 3.9, 3.2]}}, "at_250_C": {"the inhibitor": "By r²SCAN+rVV10, on Ru(0001) the inhibitor stays unless it decomposes, and on SiO₂ it reacts too slowly to stay. On Ru(0001) one more molecule would still lower the free energy, by about 0.1 eV, so a real layer may be denser, and may block better. On Ru(0001) no rate is given for the layer's loss by heat. The film's own surface is like Ru(0001), so in this model further doses of the inhibitor would fare on the film as they do there.", "without the inhibitor": "By r²SCAN+rVV10, on Ru(0001) the precursor binds by 4.2 eV and stays, and is assumed to be taken up at every collision, which is an upper limit, as any barrier on its way in is left out. On SiO₂ the precursor is taken up by reacting (Ru(chd)(CO)₃ → Ru(chd)(CO)₂* + CO), at about 10^-9 s⁻¹, or at very roughly 10^-1 s⁻¹ if the product of another path (O–H* + Ru(chd)(CO)₃ → O–Ru(CO)₃(chd·H)*), which can fall back, is used up at once. On SiO₂ that reaction may have an easier way than the one that is given, so the rate may be too low. Its calculated uptake is at least tenfold faster on Ru(0001) by all 3 methods."}}, "run_times": {"about": "Measured hours of all the calculations that this pair draws on, most of which other records share. A card is a GPU.", "programs": ["dft", "dft", "PET-MAD-S 1.6.0", "dft-python", "simple-dftd3 1.7"], "r²SCAN+rVV10": {"core_hours": 1444.15, "card_hours": 1.6}, "rev-vdW-DF2": {"core_hours": 193.04}, "optB88-vdW": {"core_hours": 238.71}, "HSE06-D3(BJ)": {"core_hours": 1.01, "card_hours": 0.14}, "ωB97M-V": {"core_hours": 9.92, "card_hours": 0.26}, "searches, and other runs": {"core_hours": 484.97, "card_hours": 0.24}}}